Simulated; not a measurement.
{"formula": "LaAgSn", "space_group": "Pnma", "property": "relaxed structure and formation energy", "method": {"name": "r²SCAN", "program": "dft", "known_error": "On alloys and other crystals with few anions or none in our tests, it missed measured formation enthalpies by 0.05 eV per atom and volumes by 1.5% on average. Its competing phases and elements may have used any of our builds. Put on one zero, their energies agreed within 0.13 meV per atom in nine of ten, but about one magnetic run in fifty ended in another state."}, "notes": ["A learned potential took the relaxation's first steps, and DFT finished it. No distortion of lower symmetry was looked for, except any that an order of spins or orbitals brings, so the crystal may be unstable against one.", "The values with spin–orbit coupling rest on a further run, with no atom moved. All the others leave it out.", "The hull is built from a list of measured and predicted phases of these elements, in the same method. Most of those were relaxed by a learned potential and then loosely by DFT, which in a few left the potential's cell as it was.", "In our tests the cohesive energies of 22 transition metals missed by 0.4 eV per atom on average, and a compound carries its elements' errors in proportion.", "The states at the Fermi level are averaged over about 0.1 eV.", "The formation energy is relative to double hcp La, fcc Ag and grey Sn.", "r²SCAN puts grey tin, the reference for Sn, about 0.1 eV per atom too far below white tin, the metal (against the real difference in Mehl et al., arXiv:2010.07168). So a metal's formation energy can be about 0.1 eV too high for each Sn atom, as our fit to measured intermetallics also finds, with a wide scatter. That changes its energy above the hull only where elemental Sn is a competing phase."], "values": {"formation_energy_eV_per_atom": -0.706, "energy_above_hull_meV_per_atom": 16, "cohesive_energy_eV_per_atom": 4.06, "band_gap_eV": 0.0, "states_at_fermi_level_per_eV_per_atom": 0.27, "unenhanced_sommerfeld_coefficient_mJ_per_K2_per_mol_of_atoms": 0.63, "density_g_per_cm3": 7.62, "volume_Å3_per_atom": 26.55, "magnetic_order": "none", "formation_energy_with_spin_orbit_eV_per_atom": -0.709, "band_gap_with_spin_orbit_eV": 0.0, "states_at_fermi_level_with_spin_orbit_per_eV_per_atom": 0.27, "dimensions_of_bonding": 3, "is_polar": false, "nearest_neighbours_Å": {"Ag–Sn": 2.81, "La–Ag": 3.31}, "neighbours": {"La": "6 Ag at 3.31 to 3.63 Å, 6 Sn at 3.38 to 3.56 Å and 2 La at 4.01 Å", "Ag": "4 Sn (2 at 2.81, 1 at 2.82 and 1 at 3.27 Å) and 6 La at 3.31 to 3.63 Å", "Sn": "4 Ag (2 at 2.81, 1 at 2.82 and 1 at 3.27 Å) and 6 La at 3.38 to 3.56 Å"}, "lowest_mixture_of_other_formulas": [{"formula": "La3Ag4Sn4", "space_group": "Immm", "share_of_atoms": 0.649, "formation_energy_eV_per_atom": -0.645, "structure_is_from": "the Materials Project"}, {"formula": "La4Sn3", "space_group": "I-43d", "share_of_atoms": 0.227, "formation_energy_eV_per_atom": -0.931, "structure_is_by_analogy": true}, {"formula": "La14Ag51", "space_group": "P-6", "share_of_atoms": 0.124, "formation_energy_eV_per_atom": -0.253, "structure_is_from": "the Materials Project"}], "energy_above_that_mixture_meV_per_atom": -45}, "structure": {"cell": {"a": 7.946, "b": 4.827, "c": 8.308}, "sites": [["La", "4c", 0.0005, 0.25, 0.2177], ["Ag", "4c", 0.3088, 0.25, 0.9203], ["Sn", "4c", 0.2205, 0.25, 0.5911]], "relaxed_in": "r²SCAN", "before_relaxation": {"source": "a calculated one from the Open Quantum Materials Database", "space_group": "Pnma", "cell": {"a": 7.84, "b": 4.852, "c": 8.329}, "sites": [["La", "4c", 0.0012, 0.25, 0.2143], ["Ag", "4c", 0.3138, 0.25, 0.9206], ["Sn", "4c", 0.2162, 0.25, 0.5924]]}}, "notes_on_the_results": {"notes": ["The crystal lies 16 meV per atom above another structure of this formula, one built by analogy with a form of PrAgSn, in space group P6_3mc. That structure has a formation energy of −0.722 eV per atom and 26.8 Å³ per atom, and is listed with 6 atoms in its primitive cell. On its own mesh of k-points, that structure's gap is zero in r²SCAN.", "No lower state came from starting with parallel spins.", "It has no gap, as the valence and conduction bands overlap, by at least 0.63 eV.", "With spin–orbit coupling it has no gap, as the valence and conduction bands overlap by at least 0.57 eV. Without it there is none, as they overlap by at least 0.63 eV. The two overlaps come from different k-points, so a change in them needn't all be the coupling's."]}, "run_times": {"relaxation_and_ground_state": ["The learned potential PET-MAD, first guess at the structure, which DFT may not use (12 atoms): 10 s on 4 vCPUs (AMD EPYC).", "r²SCAN single point, 4 runs (12 atoms): from 27 s (108 k-points, light settings) to 56 s (108 k-points, spin-polarised, light settings) on 4 vCPUs (Intel Xeon), summing to 3.0 min.", "r²SCAN single point (12 atoms, 300 k-points): 10 s on 16 vCPUs (AMD EPYC).", "r²SCAN relaxation (12 atoms, 128 k-points, 6 steps): 19 s on 16 vCPUs (Intel Xeon).", "r²SCAN single point with band energies, 2 runs (12 atoms, 144 k-points): 9 s (bands at 145 k-points) and 20 s (bands at 431 k-points) on 16 vCPUs (AMD EPYC).", "r²SCAN single point with band energies (12 atoms, 144 k-points, bands at 15 k-points): 42 s on 4 vCPUs (Intel Xeon).", "r²SCAN single point with density of states (12 atoms, 72 k-points, 576-point k-mesh for the density of states): 11 s on 16 vCPUs (AMD EPYC).", "r²SCAN+SOC single point with density of states (12 atoms, 72 k-points, 576-point k-mesh for the density of states): 30 s on 16 vCPUs (AMD EPYC).", "r²SCAN+SOC single point with band energies, 2 runs (12 atoms, 72 k-points, bands at 14 k-points): 30 to 33 s each on 16 vCPUs (Intel Xeon).", "Together these used 58 vCPU-minutes."]}}